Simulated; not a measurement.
{"formula": "HgBeSe2", "space_group": "Pna2_1", "property": "band gap under pressure", "method": {"name": "r²SCAN, from cells of slightly less and more volume with the shape and atoms relaxed, at 0 K", "program": "dft", "known_error": "In our tests of r²SCAN on nine mostly stiff crystals without moments, the gap's dE/d ln V was on average 1.0 eV from the measured one and its dE/dP 7 meV per GPa, though a soft crystal's error per GPa can be many times that."}, "notes": ["The slopes leave out spin–orbit coupling, which can change them.", "The remaining notes are on the crystal's structure and ground state.", "The gap in r²SCAN is typically 20 to 30% too narrow, by our tests.", "With spin–orbit coupling a gap in r²SCAN is usually too narrow, so it needn't be nearer the real one than the gap without."], "values": {"gap_slope_with_pressure_meV_per_GPa": 46.7, "gap_slope_with_log_volume_eV": -2.94, "least_direct_gap_slope_with_log_volume_eV": -2.94, "hydrostatic_bulk_modulus_GPa": 63.0}, "structure": {"cell": {"a": 6.797, "b": 8.027, "c": 6.567}, "sites": [["Hg", "4a", 0.0879, 0.1249, 0], ["Be", "4a", 0.0712, 0.6256, 0.0068], ["Se", "4a", 0.0536, 0.5962, 0.6653], ["Se", "4a", 0.1103, 0.1527, 0.5978]], "relaxed_in": "r²SCAN", "starting_structure": "a calculated one from the Alexandria database"}, "ground_state": {"method": "r²SCAN", "program": "dft", "energy_above_hull_meV_per_atom": 30, "band_gap_eV": 1.44, "band_gap_with_spin_orbit_eV": 1.34, "magnetic_order": "none"}, "notes_on_the_results": {"notes": ["With 2% less and more volume (steps of 0.02 in ln V), and the shape and atoms relaxed, the pressure changes by +1.31 and −1.21 GPa, which is a bulk modulus of 63.0 GPa. Each 1% of volume changes a by 0.39%, b by 0.31% and c by 0.30%.", "The r²SCAN gap changes by +59 meV when squeezed and by −59 meV when stretched, so dE/d ln V is −2.94 eV and dE/dP is 46.7 meV per GPa.", "The gap stays direct, so the least direct gap has nearly the same slope."]}, "run_times": {"this_property": ["r²SCAN relaxation in a fixed cell, 6 runs (16 atoms, 120 k-points): from 31 s (3 steps) to 66 s (5 steps) on 16 vCPUs (Intel Xeon), summing to 5.3 min.", "r²SCAN single point with band energies, 3 runs (16 atoms, 36 k-points, bands at 46 k-points): 17 to 27 s each on 16 vCPUs (Intel Xeon), summing to 65 s.", "Together these used 1.7 vCPU-hours."]}}